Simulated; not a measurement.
{"formula": "GdPd2Al3", "space_group": "P6/mmm", "property": "plasma frequency and Fermi velocity", "method": {"name": "r²SCAN", "program": "The DFT code and BoltzTraP2 26.3.1", "known_error": "In our tests on 28 metals, its plasma frequencies missed the measured ones by 13% in the median and were mostly too high, most of all in the magnets Fe and FeSn, at 1.7 and 2.6 times the measured."}, "notes": ["BoltzTraP2 interpolated the bands from 3084 irreducible k-points. The sums over the Fermi surface are at 300 K, without spin–orbit coupling, averaged over magnetic domains. The plasma frequency is Drude's, unscreened. All electrons are taken to have one mean free path λ, which isn't calculated. Correlations that make electrons heavier are left out.", "These are the figures of the magnetic order that is given, and can change much with that order.", "The remaining notes are on the crystal's structure and ground state.", "r²SCAN can choose the wrong magnetic order in a metal."], "caution": "The crystal's structure or ground state is in some doubt; see the notes after the results.", "structure": {"cell": {"a": 5.386, "c": 4.212}, "sites": [["Gd", "1a", 0, 0, 0], ["Pd", "2c", "1/3", "2/3", 0], ["Al", "3g", 0.5, 0, 0.5]], "relaxed_in": "r²SCAN", "starting_structure": "a measured one from the Crystallography Open Database"}, "values": {"plasma_frequency_eV": 4.86, "rms_fermi_velocity_1e5_m_per_s": 6.35, "resistivity_times_mean_free_path_1e-16_ohm_m2": 14.5, "lowest_plasma_frequency_eV": 4.76, "highest_plasma_frequency_eV": 5.05, "resistivity_times_mean_free_path_along_best_axis_1e-16_ohm_m2": 14.1, "resistivity_times_mean_free_path_along_worst_axis_1e-16_ohm_m2": 15.3}, "ground_state": {"method": "r²SCAN", "program": "dft", "energy_above_hull_meV_per_atom": 0, "magnetic_order": "antiferromagnetic", "kind_of_order_is_decided_in_this_method": false}, "notes_on_the_results": {"notes": ["The plasma frequency is 4.76 eV in the ab plane and 5.05 along c, with a root mean square of 4.86. On their own k-mesh, these sums have 0.39 states per eV and atom at the Fermi level.", "The resistivity times λ is 14.1 × 10⁻¹⁶ Ω m² in the ab plane and 15.3 along c, with a harmonic mean of 14.5.", "The remaining notes are on the crystal's structure and ground state.", "The magnetic order is undecided, since the lowest states are too close to rank with confidence."]}, "run_times": {"this_property": ["r²SCAN single point with band energies, 16 runs (12 atoms, 600 k-points, spin-polarised): from 23 s (bands at 71 k-points) to 60 s (bands at 514 k-points) on 16 vCPUs (AMD EPYC), summing to 12 min.", "BoltzTraP2, band interpolation and Boltzmann transport, 5 runs (12 atoms, 14 bands): from 14 s (71 irreducible k-points) to 55 s (3,084 irreducible k-points) on 4 vCPUs (AMD EPYC), summing to 2.0 min.", "Together these used 3.3 vCPU-hours."]}}